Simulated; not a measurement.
{"formula": "Rb3La2BiSe6", "space_group": "C2/m", "property": "orbital make-up of the electronic states", "method": {"name": "r²SCAN+rVV10, with Löwdin's projections of the states", "program": "our DFT code", "known_error": "In our tests on 61 crystals, our DFT code and VASP agreed within 0.05 eV on a centre and 1 point on a share nine times in ten, but another choice of orbitals often changes a share by 10 to 60% of itself, and typically moves a centre by 0.1 eV, or by 0.3 for an early metal's d and 0.7 for a metal's p."}, "notes": ["Our DFT code projects the states on free atoms' orbitals, made orthogonal by Löwdin's method, and our own script averages over energy, so counts and shares are approximate.", "A shell's centre is the mean energy of the middle 80% of its filled states, over all its element's atoms, and its marks are the means around their 10% and 90% points. Its count includes its share of the bonds, so a formally empty shell has one too.", "Energies are from the valence-band top, and states are counted down to −12 eV, or −17 for Rb 4p, La 5d, Bi 6s, Bi 6p and Se 4p. A shell may have gaps between its marks, so its centre is a mean and needn't be a level. Weight in a distant band can pull a mark far out, and the centre too.", "The shares of the highest filled and the lowest empty state are means over any states that are degenerate with them. Those within 0.3 eV can differ, since a flatter band nearby can outweigh that state.", "The rest of the states lies in shells that aren't named, such as most elements' outer s, or in no orbital, as between the atoms. Most metals' empty p shells aren't projected on, so their neighbours' counts and shares take in part of that weight.", "The d shell of La is wide enough to take in part of the neighbours' states, so its weight in the filled states can be too high.", "The f shell of La is empty in the free atom, so its count is mixed in from other states, and its weight in the filled states depends much on the projection.", "r²SCAN puts the empty f levels of La too low, so their share of the lowest empty states can be too high.", "These states are calculated without spin–orbit coupling, which would split Bi 6p, Rb 4p and Se 4p.", "The remaining notes are on the crystal's structure and ground state.", "Without spin–orbit coupling, the gap in r²SCAN+rVV10 of a compound of Pb, Bi or Po can be far wider than the real one, as it is in PbTe and Bi₂Te₃.", "With spin–orbit coupling a gap in r²SCAN+rVV10 is usually too narrow, so it needn't be nearer the real one than the gap without."], "values": {"filled_shells": {"Rb 4p": {"electrons_per_atom": 6.0, "centre_eV": -10.16, "lower_mark_eV": -10.5, "upper_mark_eV": -10.0}, "La 5d": {"electrons_per_atom": 1.7, "centre_eV": null, "lower_mark_eV": null, "upper_mark_eV": -0.6}, "La 4f": {"electrons_per_atom": 0.2, "centre_eV": -0.56, "lower_mark_eV": -3.2, "upper_mark_eV": -0.2}, "Bi 6s": {"electrons_per_atom": 2.0, "centre_eV": -9.59, "lower_mark_eV": -12.2, "upper_mark_eV": -3.5}, "Bi 6p": {"electrons_per_atom": 2.2, "centre_eV": null, "lower_mark_eV": null, "upper_mark_eV": -2.0}, "Se 4p": {"electrons_per_atom": 4.9, "centre_eV": -1.07, "lower_mark_eV": -2.5, "upper_mark_eV": -0.3}}, "shares_within_0.3_eV_of_the_valence_band_top_percent": {"Se 4p": 86, "Bi 6s": 5, "La 5d": 4, "La 4f": 3, "the rest": 3}, "shares_within_0.3_eV_of_the_conduction_band_bottom_percent": {"La 5d": 49, "Bi 6p": 16, "La 4f": 11, "Se 4p": 8, "the rest": 17}, "shares_of_the_highest_filled_state_percent": {"Se 4p": 84, "Bi 6s": 7, "La 4f": 4, "La 5d": 3, "the rest": 2}, "shares_of_the_lowest_empty_state_percent": {"La 5d": 67, "Se 4p": 7, "La 4f": 2, "the rest": 25}}, "structure": {"cell": {"a": 7.604, "b": 13.17, "c": 8.296, "beta": 107.8}, "sites": [["Rb", "2a", 0, 0, 0], ["Rb", "4g", 0, 0.3336, 0], ["La", "4h", 0, 0.1667, 0.5], ["Bi", "2d", 0, 0.5, 0.5], ["Se", "4i", 0.2394, 0, 0.7052], ["Se", "8j", 0.2329, 0.3355, 0.7052]], "relaxed_in": "r²SCAN+rVV10", "starting_structure": "a calculated one from the Alexandria database"}, "ground_state": {"method": "r²SCAN+rVV10", "program": "our DFT code", "energy_above_hull_meV_per_atom": 2, "magnetic_order": "none"}, "notes_on_the_results": {"notes": ["Part of La 5d lies far down, among the s bands, which pull its lower mark down to −10.7 eV, and can pull its centre too, which comes out at −2.27 eV, so neither is given as a value.", "Part of Bi 6p lies far down, among the s bands, which pull its lower mark down to −9.1 eV, and can pull its centre too, which comes out at −3.02 eV, so neither is given as a value.", "The highest energy at which Rb 4p holds most of the states is −9.78 eV, and the next band begins 0.50 eV above that."]}, "run_times": {"this_property": ["Our DFT code, r²SCAN+rVV10 single point with density of states (12 atoms, 4×4×4 k-mesh, 567-point k-mesh for the density of states): 77 s on 16 vCPUs (Intel Xeon)."]}}